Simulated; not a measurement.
{"material": "amorphous Ta₀.₉Al₀.₁O₂.₀₆N₀.₂₃ on 4H-SiC", "family": "amorphous insulators on GaN and silicon carbide", "design": {"channel": "4H-SiC", "host": "Ta", "guest": "Al", "share": 0.1, "nitrogen": 0.1}, "what": "one periodic stack of amorphous Ta₀.₉Al₀.₁O₂.₀₆N₀.₂₃ and 4H-SiC(0001), with two interfaces", "formula": "Al3Ta27C120H24N8O72Si120", "method": "Quenched from the melt with the learned potential PET-MAD, and partly relaxed in r²SCAN with the channel's inner planes held. The barriers use this stack's line-up, HSE06 edges for the channel, and dielectric-dependent PBE0 edges for the vibrating glass. The channel is two mirrored halves, whose backs are capped with hydrogen and face each other across a gap.", "check_against_measurements": {"summary": "Barriers for holes were compared with 18 photoemission values from three groups, mostly of simple oxides on GaN. A change of insulator within one group's values was 0.63 eV off, against 1.03 eV for predicting no change, but among the metal oxides alone it was hardly better than predicting no change. Barriers for electrons failed the same check (1.6 eV off, no better than no change), and oxynitrides, the interface's own dipole and the other properties are unchecked.", "properties": {"barrier for holes": {"bar": "missed, with an error in a change of 0.63 eV, where 0.5 was allowed and predicting no change gives 1.03", "least_change_taken_as_resolved": "0.65 eV"}}, "failed": {"barrier for electrons": "an error in a change of 1.63 eV, against a bar of 0.50 and 1.60 for predicting no change"}}, "known_limit": "Against 12 measured cases on GaN and SiC, ten of this method's conduction edges were within about 0.8 eV, as often high as low. MgO's was about 3 eV too low, and that of an oxide of Al and Ti 1.5 eV too high. So a change in the barrier for electrons between insulators was no better than predicting none.", "caveats": ["By our own rule, a cell is partly crystallised if its cations' strongest Bragg peak is over half a perfect crystal's. Glassy ones have 0.15 to 0.4 of it, and some lie between.", "The hybrid's gaps of these glasses can miss those of real films by about 2 eV either way. Silica's is 9.9 eV against a measured 8.9 (Afanas'ev and Stesmans, 2000), and MgO's barriers on GaN are 2.3 eV for holes and 0.1 for electrons, against a measured 1.2 and 2.8 (Supardan and colleagues, 2019)."], "quench_ps": 13.8, "partly_crystallised": false, "strongest_bragg_peak_of_the_cations": 0.241, "barriers_ev": {"electrons": -0.062, "holes": 1.883}, "r2scan_gap_at_one_k_point_ev": 2.336, "largest_force_left_ev_angstrom": 0.085, "structure_from_learned_potential": {"lattice_angstrom": [[9.228, 5.328, 0.0], [-9.228, 5.328, 0.0], [0.0, 0.0, 46.006]], "sites_fractional": [["Si", 0.0039, 0.5071, 0.5958], ["Si", 0.1657, 0.8397, 0.5963], ["Si", 0.0012, 0.0045, 0.595], ["Si", 0.1699, 0.344, 0.5975], ["Si", 0.3411, 0.6703, 0.5936], ["Si", 0.3348, 0.1712, 0.5954], ["Si", 0.5019, 0.4983, 0.5964], ["Si", 0.6704, 0.8388, 0.5957], ["Si", 0.4966, 0.9998, 0.5963], ["Si", 0.6683, 0.3337, 0.594], ["Si", 0.838, 0.6762, 0.5969], ["Si", 0.8336, 0.1663, 0.5963], ["C", 0.1706, 0.6725, 0.5824], ["C", 0.3329, 0.0031, 0.5822], ["C", 0.1683, 0.1743, 0.5833], ["C", 0.3372, 0.5011, 0.5816], ["C", 0.5039, 0.8386, 0.5816], ["C", 0.5026, 0.3348, 0.5811], ["C", 0.6673, 0.6685, 0.5833], ["C", 0.8356, 0.0034, 0.5812], ["C", 0.6665, 0.1659, 0.5825], ["C", 0.8357, 0.505, 0.5834], ["C", 0.0015, 0.8381, 0.5811], ["C", 0.0003, 0.3373, 0.5832], ["Si", 0.1671, 0.6679, 0.5412], ["Si", 0.333, 0.0003, 0.5412], ["Si", 0.1669, 0.1684, 0.5415], ["Si", 0.334, 0.4995, 0.5409], ["Si", 0.5009, 0.8346, 0.5408], ["Si", 0.5002, 0.3335, 0.5406], ["Si", 0.6667, 0.6669, 0.5416], ["Si", 0.8337, 0.0005, 0.5408], ["Si", 0.6663, 0.1659, 0.5411], ["Si", 0.8339, 0.5013, 0.5414], ["Si", 0.0001, 0.8341, 0.5408], ["Si", 0.0001, 0.3339, 0.5415], ["C", 0.1667, 0.5, 0.5274], ["C", 0.3333, 0.8333, 0.5274], ["C", 0.1667, 1.0, 0.5274], ["C", 0.3333, 0.3333, 0.5274], ["C", 0.5, 0.6667, 0.5274], ["C", 0.5, 0.1667, 0.5274], ["C", 0.6667, 0.5, 0.5274], ["C", 0.8333, 0.8333, 0.5274], ["C", 0.6667, 1.0, 0.5274], ["C", 0.8333, 0.3333, 0.5274], ["C", 0.0, 0.6667, 0.5274], ["C", 0.0, 0.1667, 0.5274], ["Si", 0.1667, 0.5, 0.4862], ["Si", 0.3333, 0.8333, 0.4862], ["Si", 0.1667, 1.0, 0.4862], ["Si", 0.3333, 0.3333, 0.4862], ["Si", 0.5, 0.6667, 0.4862], ["Si", 0.5, 0.1667, 0.4862], ["Si", 0.6667, 0.5, 0.4862], ["Si", 0.8333, 0.8333, 0.4862], ["Si", 0.6667, 1.0, 0.4862], ["Si", 0.8333, 0.3333, 0.4862], ["Si", 0.0, 0.6667, 0.4862], ["Si", 0.0, 0.1667, 0.4862], ["C", 0.1667, 0.6667, 0.4725], ["C", 0.3333, 0.0, 0.4725], ["C", 0.1667, 0.1667, 0.4725], ["C", 0.3333, 0.5, 0.4725], ["C", 0.5, 0.8333, 0.4725], ["C", 0.5, 0.3333, 0.4725], ["C", 0.6667, 0.6667, 0.4725], ["C", 0.8333, 0.0, 0.4725], ["C", 0.6667, 0.1667, 0.4725], ["C", 0.8333, 0.5, 0.4725], ["C", 0.0, 0.8333, 0.4725], ["C", 0.0, 0.3333, 0.4725], ["Si", 0.1667, 0.6667, 0.4315], ["Si", 0.3333, 0.0, 0.4315], ["Si", 0.1667, 0.1667, 0.4315], ["Si", 0.3333, 0.5, 0.4315], ["Si", 0.5, 0.8333, 0.4315], ["Si", 0.5, 0.3333, 0.4315], ["Si", 0.6667, 0.6667, 0.4315], ["Si", 0.8333, 0.0, 0.4315], ["Si", 0.6667, 0.1667, 0.4315], ["Si", 0.8333, 0.5, 0.4315], ["Si", 0.0, 0.8333, 0.4315], ["Si", 0.0, 0.3333, 0.4315], ["C", 1.0, 0.5, 0.4179], ["C", 0.1667, 0.8333, 0.4179], ["C", 0.0, 0.0, 0.4179], ["C", 0.1667, 0.3333, 0.4179], ["C", 0.3333, 0.6667, 0.4179], ["C", 0.3333, 0.1667, 0.4179], ["C", 0.5, 0.5, 0.4179], ["C", 0.6667, 0.8333, 0.4179], ["C", 0.5, 1.0, 0.4179], ["C", 0.6667, 0.3333, 0.4179], ["C", 0.8333, 0.6667, 0.4179], ["C", 0.8333, 0.1667, 0.4179], ["Si", 1.0, 0.5, 0.3768], ["Si", 0.1667, 0.8333, 0.3768], ["Si", 0.0, 0.0, 0.3768], ["Si", 0.1667, 0.3333, 0.3768], ["Si", 0.3333, 0.6667, 0.3768], ["Si", 0.3333, 0.1667, 0.3768], ["Si", 0.5, 0.5, 0.3768], ["Si", 0.6667, 0.8333, 0.3768], ["Si", 0.5, 1.0, 0.3768], ["Si", 0.6667, 0.3333, 0.3768], ["Si", 0.8333, 0.6667, 0.3768], ["Si", 0.8333, 0.1667, 0.3768], ["C", 0.1667, 0.6667, 0.363], ["C", 0.3333, 0.0, 0.363], ["C", 0.1667, 0.1667, 0.363], ["C", 0.3333, 0.5, 0.363], ["C", 0.5, 0.8333, 0.363], ["C", 0.5, 0.3333, 0.363], ["C", 0.6667, 0.6667, 0.363], ["C", 0.8333, 0.0, 0.363], ["C", 0.6667, 0.1667, 0.363], ["C", 0.8333, 0.5, 0.363], ["C", 0.0, 0.8333, 0.363], ["C", 0.0, 0.3333, 0.363], ["H", 0.1667, 0.6667, 0.3398], ["H", 0.3333, 0.0, 0.3398], ["H", 0.1667, 0.1667, 0.3398], ["H", 0.3333, 0.5, 0.3398], ["H", 0.5, 0.8333, 0.3398], ["H", 0.5, 0.3333, 0.3398], ["H", 0.6667, 0.6667, 0.3398], ["H", 0.8333, 0.0, 0.3398], ["H", 0.6667, 0.1667, 0.3398], ["H", 0.8333, 0.5, 0.3398], ["H", 0.0, 0.8333, 0.3398], ["H", 0.0, 0.3333, 0.3398], ["Si", 0.9992, 0.4995, 0.9986], ["Si", 0.1582, 0.8304, 0.0009], ["Si", 0.9934, 0.9974, 0.9986], ["Si", 0.1674, 0.3391, 0.9984], ["Si", 0.3319, 0.6685, 0.0008], ["Si", 0.3309, 0.1655, 0.9993], ["Si", 0.4976, 0.5007, 0.0013], ["Si", 0.6636, 0.8313, 0.0006], ["Si", 0.497, 0.0012, 0.0002], ["Si", 0.6593, 0.3294, 0.9999], ["Si", 0.8265, 0.6644, 0.0012], ["Si", 0.8289, 0.1619, 0.9991], ["C", 0.1629, 0.6654, 0.0137], ["C", 0.3283, 0.998, 0.0135], ["C", 0.1633, 0.1675, 0.0113], ["C", 0.3314, 0.5011, 0.0141], ["C", 0.4985, 0.8348, 0.0135], ["C", 0.4953, 0.3325, 0.0141], ["C", 0.6629, 0.6659, 0.0149], ["C", 0.83, 0.9983, 0.0138], ["C", 0.6653, 0.1661, 0.0137], ["C", 0.8309, 0.4976, 0.0123], ["C", 0.994, 0.8326, 0.0144], ["C", 0.9969, 0.3319, 0.0122], ["Si", 0.1657, 0.6662, 0.0547], ["Si", 0.3324, 0.9997, 0.0546], ["Si", 0.166, 0.1669, 0.0537], ["Si", 0.3328, 0.4999, 0.0549], ["Si", 0.4999, 0.8338, 0.0547], ["Si", 0.499, 0.333, 0.0548], ["Si", 0.6662, 0.6668, 0.0553], ["Si", 0.833, 0.9997, 0.0546], ["Si", 0.6668, 0.1666, 0.0546], ["Si", 0.8333, 0.4994, 0.0542], ["Si", 0.9989, 0.8336, 0.0549], ["Si", 0.9994, 0.333, 0.054], ["C", 0.1667, 0.5, 0.0683], ["C", 0.3333, 0.8333, 0.0683], ["C", 0.1667, 1.0, 0.0683], ["C", 0.3333, 0.3333, 0.0683], ["C", 0.5, 0.6667, 0.0683], ["C", 0.5, 0.1667, 0.0683], ["C", 0.6667, 0.5, 0.0683], ["C", 0.8333, 0.8333, 0.0683], ["C", 0.6667, 1.0, 0.0683], ["C", 0.8333, 0.3333, 0.0683], ["C", 0.0, 0.6667, 0.0683], ["C", 0.0, 0.1667, 0.0683], ["Si", 0.1667, 0.5, 0.1095], ["Si", 0.3333, 0.8333, 0.1095], ["Si", 0.1667, 1.0, 0.1095], ["Si", 0.3333, 0.3333, 0.1095], ["Si", 0.5, 0.6667, 0.1095], ["Si", 0.5, 0.1667, 0.1095], ["Si", 0.6667, 0.5, 0.1095], ["Si", 0.8333, 0.8333, 0.1095], ["Si", 0.6667, 1.0, 0.1095], ["Si", 0.8333, 0.3333, 0.1095], ["Si", 0.0, 0.6667, 0.1095], ["Si", 0.0, 0.1667, 0.1095], ["C", 0.1667, 0.6667, 0.1232], ["C", 0.3333, 0.0, 0.1232], ["C", 0.1667, 0.1667, 0.1232], ["C", 0.3333, 0.5, 0.1232], ["C", 0.5, 0.8333, 0.1232], ["C", 0.5, 0.3333, 0.1232], ["C", 0.6667, 0.6667, 0.1232], ["C", 0.8333, 0.0, 0.1232], ["C", 0.6667, 0.1667, 0.1232], ["C", 0.8333, 0.5, 0.1232], ["C", 0.0, 0.8333, 0.1232], ["C", 0.0, 0.3333, 0.1232], ["Si", 0.1667, 0.6667, 0.1642], ["Si", 0.3333, 0.0, 0.1642], ["Si", 0.1667, 0.1667, 0.1642], ["Si", 0.3333, 0.5, 0.1642], ["Si", 0.5, 0.8333, 0.1642], ["Si", 0.5, 0.3333, 0.1642], ["Si", 0.6667, 0.6667, 0.1642], ["Si", 0.8333, 0.0, 0.1642], ["Si", 0.6667, 0.1667, 0.1642], ["Si", 0.8333, 0.5, 0.1642], ["Si", 0.0, 0.8333, 0.1642], ["Si", 0.0, 0.3333, 0.1642], ["C", 1.0, 0.5, 0.1778], ["C", 0.1667, 0.8333, 0.1778], ["C", 0.0, 0.0, 0.1778], ["C", 0.1667, 0.3333, 0.1778], ["C", 0.3333, 0.6667, 0.1778], ["C", 0.3333, 0.1667, 0.1778], ["C", 0.5, 0.5, 0.1778], ["C", 0.6667, 0.8333, 0.1778], ["C", 0.5, 1.0, 0.1778], ["C", 0.6667, 0.3333, 0.1778], ["C", 0.8333, 0.6667, 0.1778], ["C", 0.8333, 0.1667, 0.1778], ["Si", 1.0, 0.5, 0.2189], ["Si", 0.1667, 0.8333, 0.2189], ["Si", 0.0, 0.0, 0.2189], ["Si", 0.1667, 0.3333, 0.2189], ["Si", 0.3333, 0.6667, 0.2189], ["Si", 0.3333, 0.1667, 0.2189], ["Si", 0.5, 0.5, 0.2189], ["Si", 0.6667, 0.8333, 0.2189], ["Si", 0.5, 1.0, 0.2189], ["Si", 0.6667, 0.3333, 0.2189], ["Si", 0.8333, 0.6667, 0.2189], ["Si", 0.8333, 0.1667, 0.2189], ["C", 0.1667, 0.6667, 0.2326], ["C", 0.3333, 0.0, 0.2326], ["C", 0.1667, 0.1667, 0.2326], ["C", 0.3333, 0.5, 0.2326], ["C", 0.5, 0.8333, 0.2326], ["C", 0.5, 0.3333, 0.2326], ["C", 0.6667, 0.6667, 0.2326], ["C", 0.8333, 0.0, 0.2326], ["C", 0.6667, 0.1667, 0.2326], ["C", 0.8333, 0.5, 0.2326], ["C", 0.0, 0.8333, 0.2326], ["C", 0.0, 0.3333, 0.2326], ["H", 0.1667, 0.6667, 0.2559], ["H", 0.3333, 0.0, 0.2559], ["H", 0.1667, 0.1667, 0.2559], ["H", 0.3333, 0.5, 0.2559], ["H", 0.5, 0.8333, 0.2559], ["H", 0.5, 0.3333, 0.2559], ["H", 0.6667, 0.6667, 0.2559], ["H", 0.8333, 0.0, 0.2559], ["H", 0.6667, 0.1667, 0.2559], ["H", 0.8333, 0.5, 0.2559], ["H", 0.0, 0.8333, 0.2559], ["H", 0.0, 0.3333, 0.2559], ["O", 0.9199, 0.6582, 0.7443], ["O", 0.9504, 0.0053, 0.8273], ["O", 0.4765, 0.9873, 0.6318], ["Ta", 0.7967, 0.5619, 0.7081], ["O", 0.6605, 0.3236, 0.6304], ["Ta", 0.437, 0.9388, 0.6725], ["O", 0.1412, 0.6794, 0.8554], ["O", 0.9041, 0.1698, 0.6878], ["N", 0.4341, 0.9031, 0.8032], ["O", 0.9528, 0.1199, 0.9059], ["O", 0.3991, 0.0757, 0.7618], ["O", 0.1653, 0.9996, 0.6835], ["Ta", 0.7656, 0.9966, 0.7581], ["O", 0.891, 0.9279, 0.7509], ["O", 0.3493, 0.1851, 0.6308], ["O", 0.8474, 0.7678, 0.7948], ["Ta", 0.1042, 0.1899, 0.8237], ["Ta", 0.5174, 0.3199, 0.6535], ["O", 0.8003, 0.8106, 0.9207], ["O", 0.8259, 0.4003, 0.7081], ["O", 0.4502, 0.6542, 0.917], ["O", 0.2714, 0.9671, 0.8548], ["N", 0.9726, 0.979, 0.9611], ["O", 0.8635, 0.419, 0.8704], ["O", 0.9615, 0.7911, 0.8603], ["O", 0.57, 0.8819, 0.7475], ["O", 0.3884, 0.1937, 0.9056], ["O", 0.4442, 0.8414, 0.8612], ["Ta", 0.8281, 0.0072, 0.9348], ["O", 0.23, 0.7033, 0.9119], ["O", 0.5032, 0.471, 0.6319], ["N", 0.7779, 0.3595, 0.813], ["O", 0.7069, 0.5848, 0.8362], ["O", 0.2056, 0.6252, 0.8078], ["Ta", 0.1861, 0.5505, 0.6533], ["O", 0.8599, 0.703, 0.6318], ["O", 0.2073, 0.1437, 0.7968], ["O", 0.5068, 0.5175, 0.9657], ["O", 0.6624, 0.8233, 0.9649], ["O", 0.144, 0.9592, 0.7409], ["Al", 0.8473, 0.2989, 0.8427], ["O", 0.1508, 0.8513, 0.6317], ["O", 0.998, 0.002, 0.6307], ["O", 0.3833, 0.9484, 0.716], ["N", 0.2159, 0.2268, 0.8603], ["O", 0.1156, 0.9072, 0.9107], ["Ta", 0.4757, 0.443, 0.7485], ["O", 0.8623, 0.8937, 0.6778], ["Ta", 0.9946, 0.8257, 0.7651], ["O", 0.326, 0.6668, 0.9654], ["Ta", 0.4442, 0.8318, 0.9023], ["O", 0.6239, 0.523, 0.911], ["O", 0.6321, 0.3095, 0.9653], ["O", 0.371, 0.5349, 0.7621], ["O", 0.496, 0.0158, 0.9649], ["O", 0.6701, 0.2677, 0.9156], ["O", 0.1754, 0.3821, 0.6327], ["Al", 0.3822, 0.1829, 0.7884], ["O", 0.0206, 0.5035, 0.9622], ["N", 0.608, 0.9486, 0.6819], ["N", 0.3599, 0.2772, 0.7254], ["O", 0.2824, 0.7409, 0.6731], ["Ta", 0.8264, 0.7888, 0.8344], ["O", 0.1798, 0.3742, 0.9633], ["O", 0.6436, 0.9363, 0.9138], ["O", 0.1251, 0.8172, 0.9659], ["O", 0.9419, 0.6964, 0.6855], ["Ta", 0.9507, 0.3258, 0.712], ["O", 0.4553, 0.1479, 0.6799], ["Ta", 0.0047, 0.8608, 0.6573], ["O", 0.3514, 0.6621, 0.6287], ["O", 0.5759, 0.3416, 0.8646], ["Ta", 0.362, 0.1693, 0.8656], ["Ta", 0.2418, 0.8097, 0.8248], ["O", 0.7356, 0.0114, 0.7968], ["Ta", 0.1792, 0.5261, 0.9393], ["N", 0.9172, 0.6218, 0.9118], ["Al", 0.079, 0.2619, 0.8834], ["Ta", 0.4046, 0.8971, 0.7582], ["Ta", 0.2983, 0.0802, 0.7145], ["Ta", 0.7812, 0.0002, 0.6611], ["O", 0.4476, 0.1907, 0.8244], ["O", 0.058, 0.4308, 0.7459], ["O", 0.8271, 0.1511, 0.6315], ["Ta", 0.6061, 0.6511, 0.9355], ["O", 0.836, 0.1764, 0.7428], ["O", 0.6515, 0.5808, 0.7309], ["O", 0.6401, 0.4613, 0.6816], ["O", 0.3443, 0.1622, 0.9638], ["O", 0.6937, 0.1188, 0.8492], ["O", 0.0255, 0.5277, 0.6322], ["Ta", 0.5971, 0.9459, 0.8308], ["Ta", 0.4887, 0.1573, 0.9392], ["O", 0.682, 0.8574, 0.6306], ["O", 0.2518, 0.7151, 0.7555], ["Ta", 0.7378, 0.4365, 0.8955], ["O", 0.1394, 0.4114, 0.9061], ["N", 0.524, 0.3776, 0.7823], ["Ta", 0.0727, 0.7429, 0.8878], ["O", 0.1209, 0.3402, 0.7969], ["O", 0.6704, 0.8233, 0.8424], ["O", 0.9964, 0.2702, 0.8497], ["O", 0.8145, 0.6632, 0.9655], ["Ta", 0.1945, 0.5145, 0.7754], ["O", 0.118, 0.4502, 0.6893], ["Ta", 0.6313, 0.3917, 0.8207], ["O", 0.1258, 0.8332, 0.7968], ["O", 0.8247, 0.1387, 0.9634], ["O", 0.427, 0.9875, 0.9128], ["Ta", 0.9768, 0.8148, 0.9416]]}, "structure_after_r2scan": {"lattice_angstrom": [[9.228, 5.328, 0.0], [-9.228, 5.328, 0.0], [0.0, 0.0, 46.006]], "sites_fractional": [["Si", 0.0045, 0.5049, 0.596], ["Si", 0.166, 0.8382, 0.5962], ["Si", 0.0013, 0.0024, 0.5951], ["Si", 0.17, 0.3413, 0.5971], ["Si", 0.3409, 0.6682, 0.5936], ["Si", 0.335, 0.169, 0.5953], ["Si", 0.5023, 0.4967, 0.5965], ["Si", 0.6703, 0.8367, 0.5955], ["Si", 0.4966, 0.9978, 0.5959], ["Si", 0.6681, 0.3314, 0.594], ["Si", 0.838, 0.6741, 0.5969], ["Si", 0.8336, 0.1643, 0.596], ["C", 0.1707, 0.671, 0.5826], ["C", 0.333, 0.0016, 0.5821], ["C", 0.1684, 0.1719, 0.5833], ["C", 0.3376, 0.4995, 0.5816], ["C", 0.5037, 0.8364, 0.5816], ["C", 0.5027, 0.3334, 0.5811], ["C", 0.6674, 0.6667, 0.5833], ["C", 0.8359, 0.0016, 0.5812], ["C", 0.6666, 0.1644, 0.5824], ["C", 0.8359, 0.5032, 0.5836], ["C", 0.0015, 0.8363, 0.5812], ["C", 0.0003, 0.3354, 0.5831], ["Si", 0.1672, 0.6677, 0.5412], ["Si", 0.333, 0.0, 0.5411], ["Si", 0.1668, 0.1679, 0.5415], ["Si", 0.3342, 0.4992, 0.5409], ["Si", 0.5009, 0.8341, 0.5408], ["Si", 0.5002, 0.3333, 0.5406], ["Si", 0.6666, 0.6664, 0.5416], ["Si", 0.8338, 0.0001, 0.5408], ["Si", 0.6662, 0.1656, 0.5411], ["Si", 0.834, 0.5009, 0.5414], ["Si", 0.0, 0.8338, 0.5408], ["Si", 0.0001, 0.3335, 0.5415], ["C", 0.1667, 0.5, 0.5274], ["C", 0.3333, 0.8333, 0.5274], ["C", 0.1667, 1.0, 0.5274], ["C", 0.3333, 0.3333, 0.5274], ["C", 0.5, 0.6667, 0.5274], ["C", 0.5, 0.1667, 0.5274], ["C", 0.6667, 0.5, 0.5274], ["C", 0.8333, 0.8333, 0.5274], ["C", 0.6667, 1.0, 0.5274], ["C", 0.8333, 0.3333, 0.5274], ["C", 0.0, 0.6667, 0.5274], ["C", 0.0, 0.1667, 0.5274], ["Si", 0.1667, 0.5, 0.4862], ["Si", 0.3333, 0.8333, 0.4862], ["Si", 0.1667, 1.0, 0.4862], ["Si", 0.3333, 0.3333, 0.4862], ["Si", 0.5, 0.6667, 0.4862], ["Si", 0.5, 0.1667, 0.4862], ["Si", 0.6667, 0.5, 0.4862], ["Si", 0.8333, 0.8333, 0.4862], ["Si", 0.6667, 1.0, 0.4862], ["Si", 0.8333, 0.3333, 0.4862], ["Si", 0.0, 0.6667, 0.4862], ["Si", 0.0, 0.1667, 0.4862], ["C", 0.1667, 0.6667, 0.4725], ["C", 0.3333, 0.0, 0.4725], ["C", 0.1667, 0.1667, 0.4725], ["C", 0.3333, 0.5, 0.4725], ["C", 0.5, 0.8333, 0.4725], ["C", 0.5, 0.3333, 0.4725], ["C", 0.6667, 0.6667, 0.4725], ["C", 0.8333, 0.0, 0.4725], ["C", 0.6667, 0.1667, 0.4725], ["C", 0.8333, 0.5, 0.4725], ["C", 0.0, 0.8333, 0.4725], ["C", 0.0, 0.3333, 0.4725], ["Si", 0.1667, 0.6667, 0.4315], ["Si", 0.3333, 0.0, 0.4315], ["Si", 0.1667, 0.1667, 0.4315], ["Si", 0.3333, 0.5, 0.4315], ["Si", 0.5, 0.8333, 0.4315], ["Si", 0.5, 0.3333, 0.4315], ["Si", 0.6667, 0.6667, 0.4315], ["Si", 0.8333, 0.0, 0.4315], ["Si", 0.6667, 0.1667, 0.4315], ["Si", 0.8333, 0.5, 0.4315], ["Si", 0.0, 0.8333, 0.4315], ["Si", 0.0, 0.3333, 0.4315], ["C", 1.0, 0.5, 0.4179], ["C", 0.1667, 0.8333, 0.4179], ["C", 0.0, 0.0, 0.4179], ["C", 0.1667, 0.3333, 0.4179], ["C", 0.3333, 0.6667, 0.4179], ["C", 0.3333, 0.1667, 0.4179], ["C", 0.5, 0.5, 0.4179], ["C", 0.6667, 0.8333, 0.4179], ["C", 0.5, 1.0, 0.4179], ["C", 0.6667, 0.3333, 0.4179], ["C", 0.8333, 0.6667, 0.4179], ["C", 0.8333, 0.1667, 0.4179], ["Si", 1.0, 0.5, 0.3768], ["Si", 0.1667, 0.8333, 0.3768], ["Si", 0.0, 0.0, 0.3768], ["Si", 0.1667, 0.3333, 0.3768], ["Si", 0.3333, 0.6667, 0.3768], ["Si", 0.3333, 0.1667, 0.3768], ["Si", 0.5, 0.5, 0.3768], ["Si", 0.6667, 0.8333, 0.3768], ["Si", 0.5, 1.0, 0.3768], ["Si", 0.6667, 0.3333, 0.3768], ["Si", 0.8333, 0.6667, 0.3768], ["Si", 0.8333, 0.1667, 0.3768], ["C", 0.1667, 0.6667, 0.363], ["C", 0.3333, 0.0, 0.363], ["C", 0.1667, 0.1667, 0.363], ["C", 0.3333, 0.5, 0.363], ["C", 0.5, 0.8333, 0.363], ["C", 0.5, 0.3333, 0.363], ["C", 0.6667, 0.6667, 0.363], ["C", 0.8333, 0.0, 0.363], ["C", 0.6667, 0.1667, 0.363], ["C", 0.8333, 0.5, 0.363], ["C", 0.0, 0.8333, 0.363], ["C", 0.0, 0.3333, 0.363], ["H", 0.1667, 0.6667, 0.3398], ["H", 0.3333, 0.0, 0.3398], ["H", 0.1667, 0.1667, 0.3398], ["H", 0.3333, 0.5, 0.3398], ["H", 0.5, 0.8333, 0.3398], ["H", 0.5, 0.3333, 0.3398], ["H", 0.6667, 0.6667, 0.3398], ["H", 0.8333, 0.0, 0.3398], ["H", 0.6667, 0.1667, 0.3398], ["H", 0.8333, 0.5, 0.3398], ["H", 0.0, 0.8333, 0.3398], ["H", 0.0, 0.3333, 0.3398], ["Si", 0.9997, 0.4974, 0.999], ["Si", 0.16, 0.8287, 0.0013], ["Si", 0.9956, 0.9963, 0.9987], ["Si", 0.1678, 0.3364, 0.9991], ["Si", 0.3327, 0.6658, 0.0007], ["Si", 0.3323, 0.1641, 0.9994], ["Si", 0.4988, 0.4994, 0.0013], ["Si", 0.6654, 0.8307, 0.0002], ["Si", 0.4977, 0.9991, 0.0005], ["Si", 0.6601, 0.3279, 0.0001], ["Si", 0.8271, 0.6629, 0.0008], ["Si", 0.8306, 0.1606, 0.9993], ["C", 0.1644, 0.6639, 0.0137], ["C", 0.3293, 0.9965, 0.0136], ["C", 0.1649, 0.166, 0.0115], ["C", 0.3325, 0.4995, 0.0141], ["C", 0.4991, 0.8327, 0.0132], ["C", 0.4965, 0.3314, 0.014], ["C", 0.6643, 0.6651, 0.0147], ["C", 0.8314, 0.9972, 0.0138], ["C", 0.6663, 0.1646, 0.0136], ["C", 0.8315, 0.4965, 0.0121], ["C", 0.995, 0.8307, 0.0143], ["C", 0.9975, 0.3302, 0.0125], ["Si", 0.1661, 0.6659, 0.0547], ["Si", 0.3325, 0.9994, 0.0546], ["Si", 0.1663, 0.1666, 0.0538], ["Si", 0.3331, 0.4997, 0.0549], ["Si", 0.5, 0.8333, 0.0546], ["Si", 0.499, 0.3328, 0.0548], ["Si", 0.6665, 0.6668, 0.0551], ["Si", 0.8331, 0.9994, 0.0546], ["Si", 0.667, 0.1663, 0.0545], ["Si", 0.8333, 0.4992, 0.0542], ["Si", 0.9987, 0.8331, 0.0549], ["Si", 0.9993, 0.3326, 0.0542], ["C", 0.1667, 0.5, 0.0683], ["C", 0.3333, 0.8333, 0.0683], ["C", 0.1667, 1.0, 0.0683], ["C", 0.3333, 0.3333, 0.0683], ["C", 0.5, 0.6667, 0.0683], ["C", 0.5, 0.1667, 0.0683], ["C", 0.6667, 0.5, 0.0683], ["C", 0.8333, 0.8333, 0.0683], ["C", 0.6667, 1.0, 0.0683], ["C", 0.8333, 0.3333, 0.0683], ["C", 0.0, 0.6667, 0.0683], ["C", 0.0, 0.1667, 0.0683], ["Si", 0.1667, 0.5, 0.1095], ["Si", 0.3333, 0.8333, 0.1095], ["Si", 0.1667, 1.0, 0.1095], ["Si", 0.3333, 0.3333, 0.1095], ["Si", 0.5, 0.6667, 0.1095], ["Si", 0.5, 0.1667, 0.1095], ["Si", 0.6667, 0.5, 0.1095], ["Si", 0.8333, 0.8333, 0.1095], ["Si", 0.6667, 1.0, 0.1095], ["Si", 0.8333, 0.3333, 0.1095], ["Si", 0.0, 0.6667, 0.1095], ["Si", 0.0, 0.1667, 0.1095], ["C", 0.1667, 0.6667, 0.1232], ["C", 0.3333, 0.0, 0.1232], ["C", 0.1667, 0.1667, 0.1232], ["C", 0.3333, 0.5, 0.1232], ["C", 0.5, 0.8333, 0.1232], ["C", 0.5, 0.3333, 0.1232], ["C", 0.6667, 0.6667, 0.1232], ["C", 0.8333, 0.0, 0.1232], ["C", 0.6667, 0.1667, 0.1232], ["C", 0.8333, 0.5, 0.1232], ["C", 0.0, 0.8333, 0.1232], ["C", 0.0, 0.3333, 0.1232], ["Si", 0.1667, 0.6667, 0.1642], ["Si", 0.3333, 0.0, 0.1642], ["Si", 0.1667, 0.1667, 0.1642], ["Si", 0.3333, 0.5, 0.1642], ["Si", 0.5, 0.8333, 0.1642], ["Si", 0.5, 0.3333, 0.1642], ["Si", 0.6667, 0.6667, 0.1642], ["Si", 0.8333, 0.0, 0.1642], ["Si", 0.6667, 0.1667, 0.1642], ["Si", 0.8333, 0.5, 0.1642], ["Si", 0.0, 0.8333, 0.1642], ["Si", 0.0, 0.3333, 0.1642], ["C", 1.0, 0.5, 0.1778], ["C", 0.1667, 0.8333, 0.1778], ["C", 0.0, 0.0, 0.1778], ["C", 0.1667, 0.3333, 0.1778], ["C", 0.3333, 0.6667, 0.1778], ["C", 0.3333, 0.1667, 0.1778], ["C", 0.5, 0.5, 0.1778], ["C", 0.6667, 0.8333, 0.1778], ["C", 0.5, 1.0, 0.1778], ["C", 0.6667, 0.3333, 0.1778], ["C", 0.8333, 0.6667, 0.1778], ["C", 0.8333, 0.1667, 0.1778], ["Si", 1.0, 0.5, 0.2189], ["Si", 0.1667, 0.8333, 0.2189], ["Si", 0.0, 0.0, 0.2189], ["Si", 0.1667, 0.3333, 0.2189], ["Si", 0.3333, 0.6667, 0.2189], ["Si", 0.3333, 0.1667, 0.2189], ["Si", 0.5, 0.5, 0.2189], ["Si", 0.6667, 0.8333, 0.2189], ["Si", 0.5, 1.0, 0.2189], ["Si", 0.6667, 0.3333, 0.2189], ["Si", 0.8333, 0.6667, 0.2189], ["Si", 0.8333, 0.1667, 0.2189], ["C", 0.1667, 0.6667, 0.2326], ["C", 0.3333, 0.0, 0.2326], ["C", 0.1667, 0.1667, 0.2326], ["C", 0.3333, 0.5, 0.2326], ["C", 0.5, 0.8333, 0.2326], ["C", 0.5, 0.3333, 0.2326], ["C", 0.6667, 0.6667, 0.2326], ["C", 0.8333, 0.0, 0.2326], ["C", 0.6667, 0.1667, 0.2326], ["C", 0.8333, 0.5, 0.2326], ["C", 0.0, 0.8333, 0.2326], ["C", 0.0, 0.3333, 0.2326], ["H", 0.1667, 0.6667, 0.2559], ["H", 0.3333, 0.0, 0.2559], ["H", 0.1667, 0.1667, 0.2559], ["H", 0.3333, 0.5, 0.2559], ["H", 0.5, 0.8333, 0.2559], ["H", 0.5, 0.3333, 0.2559], ["H", 0.6667, 0.6667, 0.2559], ["H", 0.8333, 0.0, 0.2559], ["H", 0.6667, 0.1667, 0.2559], ["H", 0.8333, 0.5, 0.2559], ["H", 0.0, 0.8333, 0.2559], ["H", 0.0, 0.3333, 0.2559], ["O", 0.9334, 0.6391, 0.7444], ["O", 0.9631, 0.9923, 0.8268], ["O", 0.4762, 0.9826, 0.6314], ["Ta", 0.803, 0.548, 0.7085], ["O", 0.6582, 0.3183, 0.6304], ["Ta", 0.4371, 0.9349, 0.6719], ["O", 0.1495, 0.6713, 0.8556], ["O", 0.9078, 0.1688, 0.6862], ["N", 0.4524, 0.8964, 0.8029], ["O", 0.9673, 0.121, 0.9068], ["O", 0.4089, 0.0682, 0.7623], ["O", 0.1637, 0.988, 0.6848], ["Ta", 0.7837, 0.9862, 0.7583], ["O", 0.887, 0.8919, 0.7534], ["O", 0.3489, 0.1811, 0.6308], ["O", 0.8659, 0.741, 0.7973], ["Ta", 0.1117, 0.1806, 0.8238], ["Ta", 0.5166, 0.3158, 0.6534], ["O", 0.8108, 0.8129, 0.9204], ["O", 0.8355, 0.3874, 0.7086], ["O", 0.4774, 0.6644, 0.9164], ["O", 0.2816, 0.9597, 0.855], ["N", 0.9783, 0.9769, 0.9613], ["O", 0.8786, 0.4117, 0.8727], ["O", 0.9709, 0.7815, 0.8618], ["O", 0.5895, 0.8891, 0.7463], ["O", 0.3957, 0.1891, 0.9059], ["O", 0.4545, 0.8375, 0.8605], ["Ta", 0.836, 0.0094, 0.9349], ["O", 0.2421, 0.6995, 0.9119], ["O", 0.5042, 0.4678, 0.6322], ["N", 0.795, 0.3603, 0.8148], ["O", 0.7104, 0.5742, 0.8393], ["O", 0.2267, 0.6176, 0.809], ["Ta", 0.1893, 0.5452, 0.6531], ["O", 0.8592, 0.699, 0.632], ["O", 0.2235, 0.1424, 0.798], ["O", 0.5095, 0.5154, 0.9658], ["O", 0.6693, 0.8248, 0.9644], ["O", 0.149, 0.9474, 0.7424], ["Al", 0.8621, 0.2953, 0.8443], ["O", 0.1508, 0.8493, 0.6317], ["O", 0.9976, 0.9984, 0.631], ["O", 0.389, 0.9422, 0.7162], ["N", 0.2276, 0.2202, 0.8604], ["O", 0.124, 0.9009, 0.9108], ["Ta", 0.4864, 0.4323, 0.7495], ["O", 0.8641, 0.8911, 0.6779], ["Ta", 0.0052, 0.8037, 0.7661], ["O", 0.3271, 0.6595, 0.9649], ["Ta", 0.4575, 0.8313, 0.902], ["O", 0.6381, 0.5193, 0.9115], ["O", 0.6338, 0.308, 0.9653], ["O", 0.378, 0.5193, 0.7633], ["O", 0.4973, 0.0105, 0.965], ["O", 0.6776, 0.259, 0.9165], ["O", 0.1766, 0.3773, 0.6324], ["Al", 0.3953, 0.174, 0.7895], ["O", 0.0193, 0.4992, 0.9626], ["N", 0.6105, 0.9485, 0.6812], ["N", 0.3701, 0.2672, 0.7263], ["O", 0.2833, 0.7366, 0.6731], ["Ta", 0.8378, 0.7768, 0.8358], ["O", 0.1775, 0.3671, 0.9637], ["O", 0.6573, 0.9453, 0.9128], ["O", 0.1298, 0.8146, 0.966], ["O", 0.9403, 0.6881, 0.6855], ["Ta", 0.9669, 0.3208, 0.7121], ["O", 0.4541, 0.1397, 0.6797], ["Ta", 0.0028, 0.8543, 0.6575], ["O", 0.3516, 0.6592, 0.6287], ["O", 0.5877, 0.33, 0.8655], ["Ta", 0.3722, 0.1612, 0.8659], ["Ta", 0.2604, 0.8013, 0.8258], ["O", 0.7514, 0.0049, 0.7969], ["Ta", 0.1777, 0.5176, 0.9402], ["N", 0.9291, 0.6166, 0.9128], ["Al", 0.0966, 0.26, 0.884], ["Ta", 0.4199, 0.893, 0.7584], ["Ta", 0.3008, 0.068, 0.7153], ["Ta", 0.7829, 0.9972, 0.6604], ["O", 0.4632, 0.1828, 0.8251], ["O", 0.0669, 0.4352, 0.7466], ["O", 0.826, 0.148, 0.6312], ["Ta", 0.6225, 0.6484, 0.9363], ["O", 0.8824, 0.167, 0.7429], ["O", 0.6627, 0.569, 0.732], ["O", 0.6443, 0.4485, 0.6824], ["O", 0.3459, 0.1579, 0.9639], ["O", 0.7096, 0.1142, 0.8492], ["O", 0.0283, 0.5238, 0.6326], ["Ta", 0.6149, 0.9414, 0.8308], ["Ta", 0.4919, 0.1534, 0.9399], ["O", 0.6823, 0.8523, 0.6305], ["O", 0.2711, 0.7093, 0.7563], ["Ta", 0.7468, 0.4275, 0.8965], ["O", 0.1561, 0.4116, 0.9062], ["N", 0.5379, 0.3675, 0.783], ["Ta", 0.0868, 0.7343, 0.889], ["O", 0.1233, 0.3271, 0.7967], ["O", 0.6827, 0.816, 0.8428], ["O", 0.0101, 0.2637, 0.8505], ["O", 0.8139, 0.6614, 0.9647], ["Ta", 0.2041, 0.5055, 0.7761], ["O", 0.1332, 0.4455, 0.6897], ["Ta", 0.6439, 0.3858, 0.8218], ["O", 0.1466, 0.8235, 0.797], ["O", 0.8305, 0.1393, 0.9635], ["O", 0.4337, 0.9832, 0.9126], ["Ta", 0.9855, 0.8155, 0.9416]]}, "definitions": "The barrier for holes is the channel's valence edge less the insulator's, and that for electrons is the insulator's conduction edge less the channel's. By our own rule, the glass's valence edge passes over one filled level for every 20 anions, which in oxides usually puts it 0.2 to 0.7 eV under the highest, and with nitrogen can put it further. Its conduction edge passes over up to as many empty levels that are spread over fewer than ten atoms.", "run_times": ["r²SCAN and HSE06 on the channel's crystal (8 atoms): 8 s on 16 vCPUs (Intel Xeon).", "melt, quench and vibrations of the glass with PET-MAD, 6 runs (102 atoms): 1,990 to 2,367 s each on 4 vCPUs (AMD EPYC).", "r²SCAN relaxation of the glass in the DFT code, 6 runs (102 atoms): 331 to 698 s each on 16 vCPUs (Intel Xeon).", "levels of the glass in the DFT code, once with HSE06 and twice with dielectric-dependent PBE0, 6 runs (102 atoms): 320 to 874 s each on 16 vCPUs (Intel Xeon).", "melt and quench of the insulator on the channel with PET-MAD, 10 runs (278 atoms): 558 to 1,229 s each on 16 vCPUs (AMD EPYC, Intel Xeon).", "r²SCAN relaxation of the stack in the DFT code, 10 runs (374 atoms): 232 to 810 s each on 16 vCPUs (Intel Xeon)."]}